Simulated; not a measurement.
{"formula": "Si2CN4", "space_group": "Aea2", "property": "a dopant's or impurity's charge states, levels and formation energy", "of": {"defect": "Ni on C's site"}, "series": ["Guests on C's site in Si2CN4 (Aea2)", "Ni on C's site in different crystals"], "results": {"r²SCAN": {"method": {"name": "r²SCAN supercell at one k-point, searched from several starting structures in PBEsol, corrected for its size, and set against HSE06's band edges", "program": "VASP 6.6.1 for the supercells and the alignment of the band edges, and our DFT code for the host's permittivities, gap in HSE06 and competing phases, with our own scripts for the search, the relaxations and the size correction", "known_error": "As it's run here, against 45 measured levels of 3d metals on a site (19 in Si or Ge), this method was 0.21 eV off on average, or 17% of the gap (101% at worst), and mostly too high, where guessing mid-gap is 24% off. Any that it didn't find in the gap (8) count as at its edge. That missed our pass mark, since it often mistook the change from one guest to another. As it's run here, 30 levels of 3d metals were 0.19 eV from measured ones on average, or 22% of their mean depth, and mostly too high. Any that it didn't find in the gap (1) count as at its edge. The tests of the method as it's run here weren't blind: the calculation, and our rules for which values count, were refined after results on those cases had been seen, though nothing was fitted to them. With earlier builds and no larger supercell, a blind test passed our mark on 28 levels of Ti to Cu, nearly all in tetrahedral semiconductors, whose depths were 0.18 eV from measured ones on average (21% of the mean depth), though both in gaps of over 3.5 eV were 0.8 eV too high. Formation energies were checked only for 8 interstitial 3d metals in Si, and were 0.43 eV (16%) from measured ones on average, and mostly too low.", "formation_energies": "They are VASP's, and aren't shifted to our DFT code's, since no repeat in that code gave one. Only one of the host's elements is set by our DFT code's formation energy of the host. VASP's PAW files here are lighter, and on 247 binary compounds such files' formation energies differed from our DFT code's by 2% on average, but by up to 0.6 eV an ion in oxides."}, "values": {"stable_charges": null, "transition_levels": null, "formation_energy_with_fermi_level_at_valence_band_top_eV": null, "formation_energy_with_fermi_level_in_mid_gap_eV": null}}, "HSE06": {"method": {"name": "HSE06 supercell at one k-point, with the atoms relaxed from where r²SCAN left them after a search in PBEsol, and also from where the other hybrid did, and corrected for its size", "program": "Our DFT code, after the semilocal runs in VASP 6.6.1, with our own scripts for the search, the relaxations and the size correction", "known_error": "As it's run here, against 45 measured levels of 3d metals on a site (19 in Si or Ge), this method was 0.18 eV off on average, or 16% of the gap (101% at worst), where guessing mid-gap is 24% off. Any that it didn't find in the gap (7) count as at its edge. That missed our pass mark, since it often mistook the change from one guest to another. As it's run here, 30 levels of 3d metals were 0.18 eV from measured ones on average, or 21% of their mean depth. Any that it didn't find in the gap (5) count as at its edge. The tests of the method as it's run here weren't blind: the calculation, and our rules for which values count, were refined after results on those cases had been seen, though nothing was fitted to them."}, "values": {"stable_charges": null, "transition_levels": null}}, "DD-RSH-CAM": {"method": {"name": "DD-RSH-CAM supercell at one k-point, with the atoms relaxed from where r²SCAN left them after a search in PBEsol, and also from where the other hybrid did, and corrected for its size", "program": "Our DFT code, after the semilocal runs in VASP 6.6.1, with our own scripts for the search, the relaxations and the size correction", "known_error": "As it's run here, against 42 measured levels of 3d metals on a site (19 in Si or Ge), this method was 0.23 eV off on average, or 19% of the gap (89% at worst), where guessing mid-gap is 24% off. Any that it didn't find in the gap (7) count as at its edge. That missed our pass mark, since it often mistook the change from one guest to another. It gave no value for 3 more. As it's run here, 27 levels of 3d metals were 0.44 eV from measured ones on average, or 51% of their mean depth. We count that as a miss. Any that it didn't find in the gap (7) count as at its edge. It gave no value for 3 more, which may be the harder ones. The tests of the method as it's run here weren't blind: the calculation, and our rules for which values count, were refined after results on those cases had been seen, though nothing was fitted to them."}, "values": {"stable_charges": null, "transition_levels": null}}}, "explaining_quantities": {"about": "These are for the first supercell, and the charges that came out stable, except those whose energy is only an estimate. Each functional relaxes from the last one's structure, and stops once it's predicted to gain under 8 meV more (16 in r²SCAN, after its first step), so distances may be a few hundredths of an Å off its own minimum, or still the last one's. One k-point can split bonds that should be equal, by as much as 6% for a soft centre in a narrow gap, and so a splitting of that size doesn't show a real distortion. A guest's move off its site may be false too. Orbitals are Kohn–Sham ones at the supercell's one k-point, which misses the band edges, and count from that functional's own valence-band top with no correction for the cell's charge, so they aren't transition levels. The nearest atoms needn't all be bonded.", "host_band_edges_on_r²SCAN's_structure_with_the_mean_potentials_aligned": {"r²SCAN": {"valence_band_top_eV": 0.0, "conduction_band_bottom_eV": 4.94}, "HSE06": {"valence_band_top_eV": -0.61, "conduction_band_bottom_eV": 5.17}}, "r²SCAN": {"moments_and_shares": "within VASP's atomic spheres", "nearest_atoms_of_the_replaced_atom_Å": {"N": [1.21, 1.21]}, "by_charge": {"+1": {"is_settled": false, "nearest_atoms_Å": {"N": [1.67, 1.69, 2.03]}, "guest_off_its_site_Å": 1.14, "largest_move_of_a_host_atom_Å": 0.67, "the_cell's_moment_μB": 3, "moment_on_the_guest_μB": 0.99, "highest_filled_orbital": {"eV": -0.05, "percent_on_the_guest": 1}, "lowest_empty_orbital": {"eV": 0.86, "percent_on_the_guest": 50}}, "0": {"is_settled": false, "nearest_atoms_Å": {"N": [1.6, 1.6]}, "guest_off_its_site_Å": 0.6, "largest_move_of_a_host_atom_Å": 0.48, "the_cell's_moment_μB": 0, "highest_filled_orbital": {"eV": 0.25, "percent_on_the_guest": 51}, "lowest_empty_orbital": {"eV": 1.84, "percent_on_the_guest": 53}}, "-1": {"is_settled": false, "nearest_atoms_Å": {"N": [1.63, 1.7]}, "guest_off_its_site_Å": 0.49, "largest_move_of_a_host_atom_Å": 1.23, "the_cell's_moment_μB": 1, "moment_on_the_guest_μB": 0.68, "highest_filled_orbital": {"eV": 1.08, "percent_on_the_guest": 47}, "lowest_empty_orbital": {"eV": 2.02, "percent_on_the_guest": 46}}, "-2": {"is_settled": false, "nearest_atoms_Å": {"N": [1.68, 1.78]}, "guest_off_its_site_Å": 0.59, "largest_move_of_a_host_atom_Å": 1.41, "the_cell's_moment_μB": 2, "moment_on_the_guest_μB": 1.27, "highest_filled_orbital": {"eV": 1.85, "percent_on_the_guest": 42}, "lowest_empty_orbital": {"eV": 3.56, "percent_on_the_guest": 75}}, "-3": {"is_settled": false, "nearest_atoms_Å": {"N": [1.74]}, "guest_off_its_site_Å": 0.64, "largest_move_of_a_host_atom_Å": 1.52, "the_cell's_moment_μB": 1, "moment_on_the_guest_μB": 0.88, "highest_filled_orbital": {"eV": 3.99, "percent_on_the_guest": 81}, "lowest_empty_orbital": {"eV": 5.04, "percent_on_the_guest": 56}}}}, "HSE06": {"moments_and_shares": "Hirshfeld's and Voronoi's, in our DFT code", "nearest_atoms_of_the_replaced_atom_Å": {"N": [1.2, 1.2]}, "by_charge": {"+2": {"is_settled": false, "nearest_atoms_Å": {"N": [1.77, 1.8, 2.01]}, "guest_off_its_site_Å": 1.35, "largest_move_of_a_host_atom_Å": 1.42, "the_cell's_moment_μB": 0, "moment_on_the_guest_μB": 1.26, "highest_filled_orbital": {"eV": -0.05, "percent_on_the_guest": 0}, "lowest_empty_orbital": {"eV": 1.85, "percent_on_the_guest": 12}}, "+1": {"is_settled": false, "nearest_atoms_Å": {"N": [1.67, 1.69, 2.08]}, "guest_off_its_site_Å": 1.14, "largest_move_of_a_host_atom_Å": 0.62, "the_cell's_moment_μB": 1, "moment_on_the_guest_μB": 0.81, "highest_filled_orbital": {"eV": -0.08, "percent_on_the_guest": 0}, "lowest_empty_orbital": {"eV": 2.23, "percent_on_the_guest": 21}}, "0": {"is_settled": false, "nearest_atoms_Å": {"N": [1.69, 1.7]}, "guest_off_its_site_Å": 1.02, "largest_move_of_a_host_atom_Å": 0.6, "the_cell's_moment_μB": 2, "moment_on_the_guest_μB": 1.4, "highest_filled_orbital": {"eV": 0.5, "percent_on_the_guest": 21}, "lowest_empty_orbital": {"eV": 3.28, "percent_on_the_guest": 14}}, "-1": {"is_settled": false, "nearest_atoms_Å": {"N": [1.67, 1.7]}, "guest_off_its_site_Å": 0.51, "largest_move_of_a_host_atom_Å": 1.25, "the_cell's_moment_μB": 1, "moment_on_the_guest_μB": 1.21, "highest_filled_orbital": {"eV": 0.72, "percent_on_the_guest": 10}, "lowest_empty_orbital": {"eV": 2.87, "percent_on_the_guest": 15}}, "-2": {"is_settled": false, "nearest_atoms_Å": {"N": [1.67, 1.78]}, "guest_off_its_site_Å": 0.61, "largest_move_of_a_host_atom_Å": 1.41, "the_cell's_moment_μB": 2, "moment_on_the_guest_μB": 1.41, "highest_filled_orbital": {"eV": 1.63, "percent_on_the_guest": 16}, "lowest_empty_orbital": {"eV": 5.1, "percent_on_the_guest": 60}}, "-3": {"is_settled": false, "nearest_atoms_Å": {"N": [1.75, 1.82]}, "guest_off_its_site_Å": 0.65, "largest_move_of_a_host_atom_Å": 1.53, "the_cell's_moment_μB": 1, "moment_on_the_guest_μB": 0.92, "highest_filled_orbital": {"eV": 3.57, "percent_on_the_guest": 56}, "lowest_empty_orbital": {"eV": 5.95, "percent_on_the_guest": 0}}}}, "DD-RSH-CAM": {"moments_and_shares": "Hirshfeld's and Voronoi's, in our DFT code", "nearest_atoms_of_the_replaced_atom_Å": {"N": [1.19, 1.19]}, "by_charge": {"+2": {"is_settled": false, "nearest_atoms_Å": {"N": [1.85, 1.95, 2.06]}, "largest_move_of_a_host_atom_Å": 1.39, "the_cell's_moment_μB": 0, "highest_filled_orbital": {"eV": -0.1, "percent_on_the_guest": 0}, "lowest_empty_orbital": {"eV": 3.85, "percent_on_the_guest": 6}}, "+1": {"is_settled": false, "nearest_atoms_Å": {"N": [1.88, 2.12]}, "guest_off_its_site_Å": 1.38, "largest_move_of_a_host_atom_Å": 0.49, "the_cell's_moment_μB": 3, "moment_on_the_guest_μB": 1.88, "highest_filled_orbital": {"eV": 0.12, "percent_on_the_guest": 5}, "lowest_empty_orbital": {"eV": 4.14, "percent_on_the_guest": 5}}, "0": {"is_settled": false, "nearest_atoms_Å": {"N": [1.84, 2.21]}, "guest_off_its_site_Å": 1.11, "largest_move_of_a_host_atom_Å": 0.53, "the_cell's_moment_μB": 2, "moment_on_the_guest_μB": 1.84, "highest_filled_orbital": {"eV": 0.43, "percent_on_the_guest": 4}, "lowest_empty_orbital": {"percent_on_the_guest": 10}}, "-1": {"is_settled": false, "nearest_atoms_Å": {"N": [1.77, 1.77]}, "guest_off_its_site_Å": 0.74, "largest_move_of_a_host_atom_Å": 1.35, "the_cell's_moment_μB": 3, "moment_on_the_guest_μB": 1.92, "highest_filled_orbital": {"eV": 0.82, "percent_on_the_guest": 4}, "lowest_empty_orbital": {"eV": 5.12, "percent_on_the_guest": 11}}, "-2": {"is_settled": false, "nearest_atoms_Å": {"N": [1.72]}, "guest_off_its_site_Å": 0.71, "largest_move_of_a_host_atom_Å": 1.4, "the_cell's_moment_μB": 2, "moment_on_the_guest_μB": 1.8, "highest_filled_orbital": {"eV": 1.66, "percent_on_the_guest": 6}, "lowest_empty_orbital": {"eV": 7.55, "percent_on_the_guest": 2}}, "-4": {"is_settled": false, "nearest_atoms_Å": {"N": [1.82, 1.94]}, "guest_off_its_site_Å": 1.01, "largest_move_of_a_host_atom_Å": 2.57, "the_cell's_moment_μB": 2, "highest_filled_orbital": {"eV": 2.49, "percent_on_the_guest": 12}, "lowest_empty_orbital": {"eV": 7.44, "percent_on_the_guest": 1}}}}}, "structure": {"host": {"relaxed_in": "r²SCAN", "relaxed_by": "our DFT code", "cell": {"a": 5.467, "b": 13.926, "c": 4.85}, "sites": [["Si", "8b", 0.097, 0.2023, 0], ["C", "4a", 0, 0, 0.0491], ["N", "8b", 0.0282, 0.0856, 0.0553], ["N", "8b", 0.1257, 0.228, 0.6543]], "starting_structure": "a calculated one from the Materials Project"}, "defect_in_r²SCAN": {"supercell_vectors_Å": [[10.935, 0.0, 0.0], [5.467, -6.963, -7.274], [5.467, 6.963, -7.274]], "the_16_nearest_atoms_from_the_guest_by_charge_Å": {"+1, not settled": [["N", 0.52, 1.5, -0.51], ["N", 0.64, -1.34, -0.79], ["N", -1.39, -0.94, 1.15], ["C", -1.97, 0.13, 1.45], ["N", -2.42, 1.21, 1.69], ["Si", 0.19, -2.98, -1.15], ["Si", -1.42, -2.73, 1.24], ["Si", 1.25, 2.96, -1.11], ["N", -1.33, -3.21, -0.4], ["N", 0.05, -3.12, 2.04], ["C", 3.44, 0.07, 1.56], ["C", -1.99, 0.06, -3.28], ["N", 3.25, 1.26, 1.62], ["N", -1.83, -1.14, -3.21], ["C", 0.68, 0.08, 3.93], ["N", 0.04, 3.98, -0.39]], "0, not settled": [["N", 0.17, 1.57, -0.27], ["N", -0.16, -1.57, -0.26], ["Si", 0.56, 3.11, -0.81], ["Si", -0.56, -3.11, -0.81], ["C", 2.78, 0.08, 1.81], ["C", -2.78, -0.08, 1.82], ["N", 2.66, 1.28, 1.76], ["N", -2.66, -1.28, 1.76], ["N", 2.92, -1.11, 1.93], ["N", -2.92, 1.12, 1.93], ["N", -2.09, -3.38, -0.08], ["N", 2.08, 3.38, -0.08], ["Si", 2.22, 2.91, 1.57], ["Si", -2.22, -2.9, 1.57], ["N", 2.52, 1.2, -2.9], ["N", -2.53, -1.2, -2.9]], "-1, not settled": [["N", 0.58, 1.46, -0.44], ["N", -0.62, -1.49, 0.54], ["Si", -0.42, -2.86, -0.47], ["Si", 0.86, 3.1, -0.61], ["C", -2.61, 0.17, 2.19], ["Si", -1.81, -2.53, 1.69], ["N", -2.51, -1.03, 2.29], ["C", 2.98, 0.28, 2.1], ["N", -0.47, -2.92, -2.19], ["C", -2.55, 0.18, -2.72], ["N", -2.49, -1.03, -2.64], ["N", -2.78, 1.37, 2.17], ["N", 0.96, -3.69, 0.18], ["N", 2.88, 1.48, 2.11], ["N", 3.09, -0.92, 2.16], ["N", -1.87, -3.5, 0.19]], "-2, not settled": [["N", 0.77, 1.44, -0.37], ["N", -0.8, -1.54, 0.4], ["Si", -0.35, -2.92, -0.45], ["Si", 1.01, 3.03, -0.59], ["C", -2.4, 0.18, 2.33], ["Si", -1.65, -2.51, 1.65], ["N", -2.23, -1.0, 2.5], ["C", -2.41, 0.18, -2.74], ["N", -0.32, -2.94, -2.19], ["N", -2.62, 1.37, 2.23], ["N", -2.36, -1.03, -2.69], ["C", 3.13, 0.3, 2.09], ["N", 1.12, -3.62, 0.18], ["N", -2.5, 1.38, -2.75], ["N", 3.04, 1.5, 2.12], ["N", 3.25, -0.9, 2.15]], "-3, not settled": [["N", 1.03, 1.33, -0.43], ["N", -0.94, -1.51, 0.34], ["Si", -0.35, -2.86, -0.47], ["Si", 1.06, 2.93, -0.6], ["C", -2.32, 0.22, 2.38], ["Si", -1.64, -2.45, 1.65], ["N", -2.12, -0.94, 2.6], ["C", -2.39, 0.19, -2.77], ["N", -0.3, -2.93, -2.22], ["N", 1.16, -3.53, 0.17], ["N", -2.6, 1.41, 2.26], ["N", -2.34, -1.01, -2.74], ["C", 3.17, 0.33, 2.07], ["N", -2.49, 1.4, -2.79], ["N", -0.22, -3.02, 2.61], ["N", -0.21, 3.99, 0.14]]}}}, "notes": {"on all the methods": ["Charges from +2 to −4 were calculated, in a supercell of 84 atoms whose images lie 10.9 Å apart. There, at one mean-value k-point, away from Γ, VASP relaxed 40 defect structures with PBEsol, and then, with r²SCAN, the best at each charge that the defect held. A relaxation stops, often at its first step in the second functional, once it is predicted to gain under 4 meV more in the first or 8 meV in the second (16 after its first step), and that gain is counted. One that runs out of steps may have up to 50 meV left. The size correction (after Kumagai and Oba) uses a static permittivity of 5.0 to 8.9 by axis.", "Only the nearest neighbours are listed, so longer bonds may be left out.", "Every value leaves out spin–orbit coupling, which in r²SCAN hardly changes the host's gap.", "The host was relaxed with its symmetry kept. On a coarser k-mesh that both codes took, VASP's gap with the supercell's PAW files differs from our DFT code's in HSE06 by +0.001 eV (+0.0%), and in DD-RSH-CAM by +0.026 eV (+0.4%).", "DD-RSH-CAM's share of exact exchange comes from the electronic permittivity in r²SCAN, and wasn't made self-consistent. Fitted to the screening in the random-phase approximation on r²SCAN's bands, its inverse range is 1.31 Å⁻¹.", "The search can miss a lower structure. In the quickest 59 settled defects of a random sample, twelve further random starting structures at each charge that they held lowered the least energy at some Fermi level by over 0.1 eV in 8, in r²SCAN's first supercell, and by up to 1.3 eV (26% of that gap). This record's search had no such random structures.", "To scale any error here, 0.1 eV is 1.7% of this crystal's gap in HSE06. The tests and other runs of ours that the methods' notes cite mostly used earlier builds of the programs."], "on r²SCAN": ["The band edges are HSE06's, by our DFT code, 5.8 eV apart, with the top placed by VASP. Aligned by the mean electrostatic potential, HSE06's valence-band top lies 0.61 eV below r²SCAN's, and its conduction-band bottom 0.23 eV above r²SCAN's, whose gap is 4.94 eV with the supercell's settings. Unless it is said below, a deep level stays put while those edges move, so its depth changes by that edge's shift.", "The defect's levels aren't settled, since at a charge of −4 a rearrangement reached the far half of the cell. Started from the same rearrangement, the perfect supercell gains nothing that matters in PBEsol, so the rearrangement is the defect's own, and reaches too far for this cell.", "The study goes on without counting those runs of the defect, so none of the numbers below is settled.", "At a charge of −2, with two unpaired electrons and 73% of the atoms' spin on one Ni, it has 2 N at 1.68 to 1.78 Å, where C had 2 N at 1.20 Å, and lies 0.6 Å off the site, and one N atom has moved 1.4 Å away from the defect's site. At a charge of −1, with one unpaired electron and 84% of the atoms' spin on one Ni and one N, it has 2 N at 1.63 to 1.70 Å, where C had 2 N at 1.20 Å, and lies 0.5 Å off the site, and one N atom has moved 1.2 Å away from the defect's site. At a charge of 0, it has 2 N at 1.60 Å, where C had 2 N at 1.20 Å, and lies 0.6 Å off the site. At a charge of +1, with three unpaired electrons and 76% of the atoms' spin on one Ni and one N, it has 3 N at 1.67 to 2.03 Å, where C had 2 N at 1.20 Å, and lies 1.1 Å off the site.", "Formation energy, not settled: 4.75 eV with the Fermi level in mid-gap (3.85 eV at the valence-band top and −0.63 eV at the conduction-band bottom), with chemical potentials, counted from the elements at 0 K, of 0.00 eV for Ni and 0.00 eV for C, in equilibrium with elemental C and elemental Ni. By these energies the crystal can't form from N₂ at 1000 K and 1 bar (−1.03 eV for N), so, of the growths that its competing phases allow, the one that needs the least of that gas is taken, whether or not it is the best. Where the energy is below zero, the defect would form until it had moved the Fermi level. These energies put the crystal 82 meV per atom above its competing phases of other formulas, so it is taken as level with them, which narrows the chemical potentials' range or fixes them.", "At a charge of 0 the defect can capture an electron from the conduction-band bottom, which frees 3.12 eV. Its luminescence isn't settled, since its levels aren't, so these numbers are only for information. The atoms then move, by 7.0 amu^½ Å in mass-weighted distance, and give 0.89 eV to phonons, so the emission peaks at 2.23 eV. Of that relaxation, 0.35 eV is the correction for the cell's size, mostly for the ions' polarisation beyond it. The motion and its forces are only those within the cell. By the forces that set off that motion, the phonons' mean energy is 91 meV, and so the Huang–Rhys factor is 9.7. That makes the band 0.67 eV wide at half its height in the cold, and 0.69 eV at 300 K. The two states' parabolas cross 1.4 eV up, which is the classical barrier to capture without light. Any error in HSE06's gap passes into these energies.", "At a charge of −4 at least one starting structure didn't settle, or moved atoms too far out for this cell, and is left out. Where Ni has a partly filled d or f shell, its levels are less sure, since r²SCAN misplaces such a shell. The spin isn't settled, since with two unpaired electrons the charge of 0 lies only about 0.03 eV higher than with none. That near the conduction-band bottom, and at so high a charge, (−2/−3) may not lie in the gap at all, given the error of the correction for the cell's size.", "These further numbers aren't settled. Another state at a charge of −4 isn't counted, since a rearrangement reached the far half of the cell. If it is counted, then by r²SCAN's own states, at +2, +1, 0, −1, −2, −3 and −4, (−2/−4) lies 0.14 eV below the conduction-band bottom.", "The chemical potentials rest on energies at 0 K in r²SCAN, by our DFT code, of the elements, the host and any competing phases, each relaxed within its symmetry and searched for lower magnetic states in small cells. Those phases were picked from lists of known and predicted crystals by earlier calculations and learned potentials' estimates, so one may have been missed. Unmeasured cells that seem to be only the host with a little of the guest weren't counted."], "on HSE06": ["The defect's levels aren't settled, since at a charge of −4 a rearrangement reached the far half of the cell. Started from the same rearrangement, the perfect supercell gains nothing that matters in PBEsol, so the rearrangement is the defect's own, and reaches too far for this cell. The study goes on without counting those runs of the defect, so none of the numbers below is settled.", "Our DFT code then relaxed the perfect cell and 19 of the defect's structures in HSE06, on the same lattice. The perfect cell's atoms moved by up to 0.01 Å, which gained 0.07 eV, and the defect's structures were given the same moves beforehand. The valence-band top and the gap of 5.78 eV are HSE06's by our DFT code for the crystal's own cell, whose atoms were relaxed likewise, but on a k-mesh and with its symmetry kept. That widened the gap by 0.01 eV.", "At each structure's end our DFT code searched for a lower electronic state, with the net spin free. The atoms were held in that search, so it can miss a state that is lower only once they have moved. At a charge of +2 the state that counts is that search's, with opposed moments and no net spin, and lies 0.53 eV below the state with no net spin from which the search began, which is part of its gain on relaxing. At a charge of +1 the state that counts is that search's, with one unpaired electron, and lies 0.13 eV below the state with three unpaired electrons from which the search began, which is part of its gain on relaxing.", "At a charge of +2 the defect was also relaxed from the structure and spin that it has in DD-RSH-CAM, which gave no clearly lower state that it holds tightly. At a charge of +1 the defect was also relaxed from the structure and spin that it has in DD-RSH-CAM, which gave no clearly lower state that it holds tightly. At a charge of 0 the defect was also relaxed from the structure and spin that it has in DD-RSH-CAM, which gave no clearly lower state that it holds tightly. At a charge of −1 the defect was also relaxed from the structure and spin that it has in DD-RSH-CAM, which gave no clearly lower state that it holds tightly. At a charge of −2 the defect was also relaxed from the structure and spin that it has in DD-RSH-CAM, which gave no clearly lower state that it holds tightly. At a charge of −4 the defect was also relaxed from the structure and spin that it has in DD-RSH-CAM, which gave the state that counts, whose gain on relaxing is from there.", "As the Fermi level rises through the gap, the defect's charge goes from +2 to +1, then 0, then −1, then −2, then −3. (+2/+1) lies 0.12 eV above the valence-band top and 5.66 eV below the conduction-band bottom. (+1/0) lies 1.08 eV above the valence-band top and 4.70 eV below the conduction-band bottom. (0/−1) lies 2.35 eV above the valence-band top and 3.43 eV below the conduction-band bottom. (−1/−2) lies 2.95 eV above the valence-band top and 2.83 eV below the conduction-band bottom. (−2/−3) lies 5.70 eV above the valence-band top and 0.08 eV below the conduction-band bottom.", "At a charge of −2, with two unpaired electrons and 70% of the atoms' spin on one Ni, it has 2 N at 1.67 to 1.78 Å, where C had 2 N at 1.20 Å, and lies 0.6 Å off the site, and one N atom has moved 1.4 Å away from the defect's site. At a charge of −1, with one unpaired electron and 62% of the atoms' spin on one Ni, it has 2 N at 1.67 to 1.70 Å, where C had 2 N at 1.20 Å, and lies 0.5 Å off the site, and one N atom has moved 1.2 Å away from the defect's site. At a charge of −3, with one unpaired electron and 89% of the atoms' spin on one Ni, it has 2 N at 1.75 to 1.82 Å, where C had 2 N at 1.20 Å, and lies 0.6 Å off the site, and one N atom has moved 1.5 Å away from the defect's site. At a charge of 0, with two unpaired electrons and 76% of the atoms' spin on one Ni and one N, it has 2 N at 1.69 Å, where C had 2 N at 1.20 Å, and lies 1.0 Å off the site. At a charge of +1, with one unpaired electron and 85% of the atoms' spin on two N and one Ni, it has 2 N at 1.68 Å, where C had 2 N at 1.20 Å, and lies 1.1 Å off the site.", "The defect's own relaxation in HSE06 gained 0.91 eV at +2, 0.20 eV at +1, 0.06 eV at 0, 0.06 eV at −1, 0.02 eV at −2, 0.06 eV at −3 and 0.20 eV at −4.", "At a charge of −2 the defect can capture a hole from the valence-band top, which frees 2.95 eV. Its luminescence isn't settled, since its levels aren't, so these numbers are only for information. The atoms then move, by 3.1 amu^½ Å in mass-weighted distance, and give 0.77 eV to phonons, so the emission peaks at 2.18 eV. Of that relaxation, 0.25 eV is the correction for the cell's size, mostly for the ions' polarisation beyond it. The motion and its forces are only those within the cell. By the forces that set off that motion, the phonons' mean energy is 87 meV, and so the Huang–Rhys factor is 8.8. That makes the band 0.61 eV wide at half its height in the cold, and 0.63 eV at 300 K. The two states' parabolas cross 1.5 eV up, which is the classical barrier to capture without light. Any error in HSE06's gap passes into these energies.", "At a charge of −4 at least one starting structure didn't settle, or moved atoms too far out for this cell, and is left out. Where Ni has a partly filled d or f shell, its levels are less sure, since its starting structures and spins come from semilocal functionals, and a hybrid too can misplace such a shell. That near the valence-band top, and at so high a charge, (+2/+1) may not lie in the gap at all, given the error of the correction for the cell's size. That near the conduction-band bottom, and at so high a charge, (−2/−3) may not lie in the gap at all, given the error of the correction for the cell's size.", "These further numbers aren't settled. Another state at a charge of −4 isn't counted, since a rearrangement reached the far half of the cell before the hybrid's own relaxation. If it is counted, then by HSE06's own states, at +2, +1, 0, −1, −2, −3 and −4, the uncounted state at a charge of −4 misses being stable by 0.25 eV."], "on DD-RSH-CAM": ["The defect's levels aren't settled, since at a charge of −4 a rearrangement reached the far half of the cell. Started from the same rearrangement, the perfect supercell gains nothing that matters in PBEsol, so the rearrangement is the defect's own, and reaches too far for this cell. The study goes on without counting those runs of the defect, so none of the numbers below is settled.", "Our DFT code then relaxed the perfect cell and 19 of the defect's structures in DD-RSH-CAM, on the same lattice. The perfect cell's atoms moved by up to 0.05 Å, which gained 0.35 eV, and the defect's structures were given the same moves beforehand. The valence-band top and the gap of 7.46 eV are DD-RSH-CAM's by our DFT code for the crystal's own cell, whose atoms were relaxed likewise, but on a k-mesh and with its symmetry kept. That widened the gap by 0.04 eV. DD-RSH-CAM's share of exact exchange falls from 100% at short range to 30% at long range, which is the inverse of the crystal's electronic permittivity, and is half way between at 0.4 Å.", "At each structure's end our DFT code searched for a lower electronic state, with the net spin free. The atoms were held in that search, so it can miss a state that is lower only once they have moved. At a charge of −1 the state that counts is that search's, with three unpaired electrons, and lies 0.07 eV below the state with one unpaired electron from which the search began, which is part of its gain on relaxing. At a charge of −4 the state that counts is that search's, with two unpaired electrons, and lies 1.57 eV below the state with no net spin from which the search began, which is part of its gain on relaxing.", "At a charge of +2 the defect was also relaxed from the structure and spin that it has in HSE06, which gave the state that counts, whose gain on relaxing is from there. At a charge of +1 the defect was also relaxed from the structure and spin that it has in HSE06, which gave no clearly lower state that it holds tightly. At a charge of 0 the defect was also relaxed from the structure and spin that it has in HSE06, which gave no clearly lower state that it holds tightly. At a charge of −1 the defect was also relaxed from the structure and spin that it has in HSE06, which gave no clearly lower state that it holds tightly. At a charge of −2 the defect was also relaxed from the structure and spin that it has in HSE06, which gave no clearly lower state that it holds tightly. At a charge of −3 the defect was also relaxed from the structure and spin that it has in HSE06, which gave the state that counts, whose gain on relaxing is from there.", "It takes more than one electron at once (negative U), and there the charge −3 lies 0.69 eV higher.", "That puts (+1/0) 4.64 eV, (0/−1) 3.12 eV, (−1/−2) 2.45 eV and (−2/−3) 0.04 eV below HSE06's conduction-band bottom.", "At a charge of −1, with three unpaired electrons and 91% of the atoms' spin on one Ni and one N, it has 2 N at 1.77 Å, where C had 2 N at 1.19 Å, and lies 0.7 Å off the site, and one N atom has moved 1.3 Å away from the defect's site. At a charge of −4, with two unpaired electrons and 90% of the atoms' spin on one Ni, it has 2 N at 1.82 to 1.94 Å, where C had 2 N at 1.19 Å, and lies 1.0 Å off the site, and one N atom has moved 2.6 Å away from the defect's site.", "The defect's own relaxation in DD-RSH-CAM gained 0.53 eV at +2, 1.04 eV at +1, 0.94 eV at 0, 0.71 eV at −1, 0.30 eV at −2, 0.18 eV at −3 and 2.28 eV at −4.", "Its luminescence isn't settled, since its levels aren't, so these numbers are only for information. Of that relaxation, 0.44 eV is the correction for the cell's size, mostly for the ions' polarisation beyond it. The motion and its forces are only those within the cell. An atom moves by 1.5 Å or more, even to the nearest copy of the final structure. By the forces that set off that motion, the phonons' mean energy is 57 meV, and so the Huang–Rhys factor is 32. That makes the band 0.76 eV wide at half its height in the cold, and 0.84 eV at 300 K. The two states' parabolas cross 0.74 eV up, which is the classical barrier to capture without light. Any error in DD-RSH-CAM's gap passes into these energies.", "At a charge of −4 at least one starting structure didn't settle, or moved atoms too far out for this cell, and is left out. Where Ni has a partly filled d or f shell, its levels are less sure, since its starting structures and spins come from semilocal functionals, and a hybrid too can misplace such a shell. The search stops at a charge of −4, though the defect may have room for more electrons. So a level may be missing where the Fermi level is high.", "These further numbers aren't settled. Another state at a charge of −4 isn't counted, since a rearrangement reached the far half of the cell before the hybrid's own relaxation. If it is counted, then by DD-RSH-CAM's own states, at +2, +1, 0, −1, −2, −3 and −4, (−2/−4) lies 0.66 eV below the conduction-band bottom."]}, "run_times": ["HSE06 single point, with a search for lower states, in our DFT code, 2 runs (84 atoms): 339 to 678 s each on 8 vCPUs (Intel Xeon).", "HSE06 relaxation, with a search for lower states, in our DFT code, 20 runs (84 atoms): 338 to 3,251 s each on 8 vCPUs (AMD EPYC, Intel Xeon).", "HSE06 band edges of the host in our DFT code (14 atoms): 15 s on 16 vCPUs (AMD EPYC).", "HSE06 relaxation of the host's own cell in our DFT code (14 atoms): 46 s on 8 vCPUs (Intel Xeon).", "HSE06 band edges of the host in our DFT code (14 atoms): 40 s on 8 vCPUs (AMD EPYC).", "DD-RSH-CAM single point, with a search for lower states, in our DFT code, 2 runs (84 atoms): 1,640 to 2,650 s each on 8 vCPUs (AMD EPYC, Intel Xeon).", "DD-RSH-CAM relaxation, with a search for lower states, in our DFT code, 21 runs (84 atoms): 698 to 29,901 s each on 8 vCPUs (AMD EPYC, Intel Xeon).", "DD-RSH-CAM band edges of the host in our DFT code (14 atoms): 22 s on 16 vCPUs (AMD EPYC).", "DD-RSH-CAM relaxation of the host's own cell in our DFT code (14 atoms): 86 s on 8 vCPUs (AMD EPYC).", "DD-RSH-CAM band edges of the host in our DFT code (14 atoms): 120 s on 8 vCPUs (Intel Xeon)."]}